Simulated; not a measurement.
{"formula": "Bi2TiO5", "space_group": "Cmc2_1", "property": "relaxed structure and formation energy", "method": {"name": "r²SCAN", "program": "dft", "known_error": "On oxides and halides in our tests, it missed measured formation enthalpies by 0.07 eV per atom and volumes by 1% on average. Its competing phases and elements may have used any of our builds. Put on one zero, their energies agreed within 0.13 meV per atom in nine of ten, but about one magnetic run in fifty ended in another state."}, "notes": ["A learned potential took the relaxation's first steps, and DFT finished it. No distortion of lower symmetry was looked for, except any that an order of spins or orbitals brings, so the crystal may be unstable against one.", "The values with spin–orbit coupling rest on a further run, with no atom moved. All the others leave it out. In our tests on four compounds of Pb, formation energies lay 0.12 eV per atom below measured enthalpies on average without the coupling, and 0.03 below with it.", "The hull is built from a list of measured and predicted phases of these elements, in the same method. Most of those were relaxed by a learned potential and then loosely by DFT, which in a few left the potential's cell as it was.", "In our tests the cohesive energies of 22 transition metals missed by 0.4 eV per atom on average, and a compound carries its elements' errors in proportion.", "Without spin–orbit coupling, which lowers free atoms of Tl, Pb, Bi and Po, the cohesive energy is too high.", "A label such as O1 counts that element's sites, in the structure's order.", "The formation energy is relative to rhombohedral Bi, ω-Ti (lower in r²SCAN than its usual form) and O₂ molecules.", "The relaxed crystal is itself among the listed phases, one from the Materials Project.", "With spin–orbit coupling a gap in r²SCAN is usually too narrow, so it needn't be nearer the real one than the gap without."], "structure": {"cell": {"a": 15.939, "b": 5.596, "c": 5.562}, "sites": [["Bi", "8b", 0.1693, 0.2063, 0], ["Ti", "4a", 0, 0.3087, 0.4531], ["O", "4a", 0, 0.4205, 0.7658], ["O", "8b", 0.094, 0.1467, 0.3856], ["O", "8b", 0.2458, 0.0297, 0.7122]], "relaxed_in": "r²SCAN", "before_relaxation": {"source": "a calculated one from the Materials Project", "space_group": "Cmc2_1", "cell": {"a": 15.847, "b": 5.582, "c": 5.518}, "sites": [["Bi", "8b", 0.1699, 0.211, 0], ["Ti", "4a", 0, 0.3089, 0.4636], ["O", "4a", 0, 0.4118, 0.7835], ["O", "8b", 0.0952, 0.15, 0.3915], ["O", "8b", 0.2495, 0.0191, 0.7216]]}}, "values": {"formation_energy_eV_per_atom": -2.069, "energy_above_hull_meV_per_atom": 14, "cohesive_energy_eV_per_atom": 5.0, "band_gap_eV": 3.14, "gap_is_direct": true, "least_direct_gap_eV": 3.14, "density_g_per_cm3": 7.31, "volume_Å3_per_atom": 15.5, "magnetic_order": "none", "formation_energy_with_spin_orbit_eV_per_atom": -1.952, "band_gap_with_spin_orbit_eV": 2.91, "least_direct_gap_with_spin_orbit_eV": 2.92, "dimensions_of_bonding": 3, "is_polar": true, "nearest_neighbours_Å": {"Ti–O": 1.79, "Bi–O": 2.15}, "neighbours": {"Bi": "6 O at 2.15 to 2.77 Å [1 more O at 3.23 Å]", "Ti": "4 O (2 at 1.79, 1 at 1.84 and 1 at 1.85 Å) [TiO₄ tetrahedron, angles 105 to 114°]", "O1": "2 Ti at 1.84 and 1.85 Å (144° apart)", "O2": "1 Ti at 1.79 Å and 2 Bi at 2.40 and 2.48 Å", "O3": "4 Bi (3 at 2.15 to 2.33 and 1 at 2.77 Å)"}, "shortest_distances_of_other_pairs_Å": {"Ti–Ti": 3.51, "Bi–Bi": 3.61, "Bi–Ti": 3.74}, "lowest_mixture_of_other_formulas": [{"formula": "Bi4Ti3O12", "space_group": "Aea2", "share_of_atoms": 0.742, "formation_energy_eV_per_atom": -2.29, "structure_is_from": "the Materials Project"}, {"formula": "Bi12TiO20", "space_group": "I23", "share_of_atoms": 0.258, "formation_energy_eV_per_atom": -1.485, "structure_is_from": "the Materials Project"}], "energy_above_that_mixture_meV_per_atom": 14}, "notes_on_the_results": {"notes": ["Through its 6 O, Bi shares edges with 6 Bi, and corners with 2 Bi (Bi–O–Bi 115°) and 2 Ti. Through its 4 O, Ti shares corners with 4 Bi and 2 Ti (Ti–O–Ti 144°).", "Only estimates put some other structures of this formula higher, so one may still be lower. They rest partly on a stored DFT result in the DFT code's r²SCAN+rVV10, shifted by a fit to the scale of the DFT code's r²SCAN, and partly on a structure that a learned potential relaxed, and DFT didn't. The nearest are in space groups Pnma and Cmcm, and are estimated to lie about 25 and 95 meV per atom higher.", "No moments survive from a start with parallel spins.", "The band gap is direct, at Γ.", "Without spin–orbit coupling, a wide gap in r²SCAN of an oxide of Bi is typically within about 10% of the measured edge of absorption."]}, "run_times": {"relaxation_and_ground_state": ["The learned potential PET-MAD, first guess at the structure, which DFT may not use (16 atoms): 9 s on 4 vCPUs (Intel Xeon).", "r²SCAN single point, 3 runs (16 atoms): from 12 s (36 k-points, spin-polarised) to 51 s (200 k-points) on 4 vCPUs, summing to 79 s.", "r²SCAN relaxation (16 atoms, 36 k-points, 6 steps): 15 s on 4 vCPUs (AMD EPYC 9R45).", "r²SCAN single point with band energies, 2 runs (16 atoms, 36 k-points): 7 s (bands at 9 k-points) and 31 s (bands at 72 k-points) on 4 vCPUs.", "r²SCAN+SOC single point with band energies (16 atoms, 24 k-points, bands at 10 k-points): 1.8 min on 4 vCPUs (AMD EPYC 7R43).", "r²SCAN+SOC single point with band energies (16 atoms, 24 k-points, with a search for the band edges over many further k-points): 3 s on one H100 GPU.", "Together these used 17 vCPU-minutes and 3 s of an H100."]}}